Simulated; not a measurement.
{"formula": "KLaTiO4", "space_group": "P4/nmm", "property": "elastic stiffness", "method": {"name": "r²SCAN, from the stresses under strains of about 1% with the atoms relaxed, at 0 K", "program": "dft", "known_error": "In our tests of r²SCAN on semiconductors and insulators without moments, the bulk modulus was typically 6% from the measured one (167 crystals), and the shear modulus 4%, mostly too high (57)."}, "notes": ["The constants are the independent ones, in Voigt's notation, with x along a and y in the plane of a and b.", "The first three moduli are a polycrystal's, as Hill's means of Reuss's and Voigt's bounds, and they give the sound speeds and the Debye temperature. The hydrostatic bulk modulus is a single crystal's, in the limit of zero pressure. The minimum conductivity is Cahill's estimate of what vibrations alone would carry in the same solid fully disordered, at high temperature, and isn't the crystal's.", "An elastically stable crystal can still have unstable vibrations.", "The remaining notes are on the crystal's structure and ground state.", "The gap in r²SCAN is typically 20 to 30% too narrow, by our tests."], "structure": {"origin_choice": 2, "cell": {"a": 3.834, "c": 13.51}, "sites": [["K", "2c", 0.25, 0.25, 0.0928], ["La", "2c", 0.25, 0.25, 0.3947], ["Ti", "2c", 0.25, 0.25, 0.7592], ["O", "2c", 0.25, 0.25, 0.5688], ["O", "2c", 0.25, 0.25, 0.888], ["O", "4f", 0.75, 0.25, 0.2718]], "relaxed_in": "r²SCAN", "starting_structure": "a measured one from the Crystallography Open Database"}, "values": {"bulk_modulus_GPa": 103, "shear_modulus_GPa": 48.9, "young_modulus_GPa": 127, "poisson_ratio": 0.29, "elastically_stable": true, "elastic_constants_GPa": {"C11": 202, "C12": 56.4, "C13": 73.5, "C33": 128, "C44": 35.7, "C66": 81.6}, "density_g_per_cm3": 4.85, "hydrostatic_bulk_modulus_GPa": 101, "bulk_modulus_bounds_GPa": [101, 104], "shear_modulus_bounds_GPa": [45.4, 52.5], "universal_anisotropy_index": 0.81, "bulk_over_shear_modulus": 2.1, "young_moduli_along_x_y_z_GPa": [158, 158, 86.4], "linear_compressibilities_along_x_y_z_per_TPa": [2.46, 2.46, 4.98], "longitudinal_sound_speed_km_per_s": 5.89, "transverse_sound_speed_km_per_s": 3.18, "mean_sound_speed_km_per_s": 3.55, "debye_temperature_K": 436, "minimum_lattice_thermal_conductivity_W_per_m_K": 1.2}, "ground_state": {"method": "r²SCAN", "program": "dft", "energy_above_hull_meV_per_atom": 0, "magnetic_order": "none"}, "run_times": {"this_property": ["r²SCAN relaxation in a fixed cell for the elastic constants, 4 runs (14 atoms, 128 k-points): from 14 s (6 steps) to 17 s (7 steps) on 16 vCPUs (AMD EPYC), summing to 61 s.", "r²SCAN relaxation in a fixed cell for the elastic constants (14 atoms, 128 k-points, 3 steps): 19 s on 4 vCPUs (AMD EPYC).", "Together these used 18 vCPU-minutes."]}}